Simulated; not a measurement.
{"formula": "RuSi64", "space_group": "P-43m", "property": "effective masses", "method": {"name": "r²SCAN without spin–orbit coupling or phonons, as the bare bands' conductivity masses, averaged over each edge's carriers at 300 K", "program": "The DFT code and BoltzTraP2 26.3.1", "known_error": "We have no test on magnets, whose masses depend strongly on the functional."}, "notes": ["The distance to the next band is the least at one k-point, among the states within 0.1 eV of the edge.", "The masses are averaged over magnetic domains.", "The moments are held in their order, which a real crystal may have lost at 300 K. Another order, even of nearly the same energy, can halve or double a heavy mass.", "The calculated cell is nearly 64 copies of a smaller one. That folds the bands, so the next band can be the same one, brought from another wavevector.", "The remaining notes are on the crystal's structure and ground state.", "In an intermetallic compound, boride, carbide or silicide of a transition metal, the gap in r²SCAN can be too wide as well as too narrow.", "r²SCAN can choose the wrong magnetic order, or give one to a crystal that really has none."], "caution": "Some of these results are doubtful; see the notes after them.", "values": {"electron_mass_mₑ": 0.84, "electron_density_of_states_mass_mₑ": 0.73, "effective_density_of_conduction_states_at_300_K_per_cm3": 1.6e+19, "distance_to_the_next_conduction_band_of_its_spin_eV": 0.1, "hole_mass_mₑ": 1.2, "hole_density_of_states_mass_mₑ": 1.4, "effective_density_of_valence_states_at_300_K_per_cm3": 4.2e+19, "distance_to_the_next_valence_band_of_its_spin_eV": 0.03}, "structure": {"cell": {"a": 10.895}, "sites": [["Ru", "1a", 0, 0, 0], ["Si", "4e", 0.1294, 0.1294, 0.1294], ["Si", "4e", 0.2526, 0.2526, 0.2526], ["Si", "4e", 0.6249, 0.6249, 0.6249], ["Si", "4e", 0.7497, 0.7497, 0.7497], ["Si", "6f", 0.2501, 0, 0], ["Si", "6g", 0.2501, 0.5, 0.5], ["Si", "12h", 0.2496, 0.5, 0], ["Si", "12i", 0.1252, 0.1252, 0.6258], ["Si", "12i", 0.3756, 0.3756, 0.1245]], "relaxed_in": "r²SCAN", "starting_structure": "a calculated one from the Open Quantum Materials Database"}, "ground_state": {"method": "r²SCAN", "program": "dft", "energy_above_hull_meV_per_atom": 50, "magnetic_order": "antiferromagnetic", "kind_of_order_is_decided_in_this_method": false}, "notes_on_the_results": {"notes": ["The gap of these bands, 0.38 eV, is well under HSE06's, 0.82, but HSE06 can overstate the gaps of such compounds, so either may be the nearer.", "The real crystal may be a metal, without these band edges.", "The remaining notes are on the crystal's structure and ground state.", "The ground state leaves out spin–orbit coupling, which is strong on Ru, and can change or remove the moments, and with them the order and any gap."]}, "run_times": {"this_property": ["r²SCAN single point with band energies, 10 runs (130 atoms, 16 k-points, spin-polarised): from 2.1 min (bands at 9 k-points) to 20 min (bands at 104 k-points) on 16 vCPUs (AMD EPYC), summing to 2.5 h.", "BoltzTraP2, band interpolation and Boltzmann transport (130 atoms, 34 bands, 243 irreducible k-points): 9 s on 4 vCPUs (AMD EPYC).", "Together these used 40 vCPU-hours."]}}